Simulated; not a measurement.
{"formula": "NdTa3O9", "space_group": "P2_1/m", "property": "dielectric response", "method": {"name": "r²SCAN perturbation theory, at 0 K", "program": "our DFT code", "known_error": "In our tests against measurements, in r²SCAN, electronic permittivities under 5, in transition metals' compounds, were typically 10% off (4 crystals); in oxides with 4f in the core, three electronic ones were within 7%."}, "notes": ["The indices and the reflectance, at normal incidence, hold well below the gap and above the vibrations, and the polarisability is by Clausius and Mossotti's relation. A single permittivity is a mean over directions, and the single index and the reflectance follow from the mean electronic permittivity. The principal indices are listed lowest first, and the birefringence is their spread.", "Tensors have x along a and y in the plane of a and b, and a Born tensor is that of the atom at its site's listed position, with a row for each direction of the field. An element's sites are numbered in the structure's order.", "The listed frequencies are harmonic, at Γ and transverse, with each degenerate set given once, and a negative one is imaginary. Stability away from Γ wasn't calculated.", "The values leave out spin–orbit coupling.", "The remaining notes are on the crystal's structure and ground state.", "Nd is calculated as trivalent, with its 4f electrons held in the core, so their moment and levels are left out. Its PAW file is pslibrary's, regenerated with an added f projector that was set by agreement with VASP.", "The gap in r²SCAN is usually too narrow, but the 4f levels that are left out, above all Pr's and Tb's, can really lie inside a wide gap, and make the real one narrower still.", "The ground state's values with spin–orbit coupling are our DFT code's without it, plus the changes that VASP finds in r²SCAN, since our DFT code can't add it with our PAW files that hold 4f electrons in the core."], "caution": "Some of these results are doubtful; see the notes after them.", "values": {"static_permittivity": null, "electronic_permittivity": 4.86, "ionic_permittivity": null, "refractive_index": 2.2, "principal_refractive_indices": [2.138, 2.201, 2.27], "birefringence": 0.131, "reflectance_below_the_gap": 0.141, "electronic_polarisability_Å3_per_formula_unit": 22.5, "static_permittivity_tensor": null, "electronic_permittivity_tensor": [[4.81, 0, 0.09], [0, 5.15, 0], [0.09, 0, 4.61]], "born_charges_e": [{"site": "Nd", "mean": 4.2, "tensor": [[5.01, 0, 0.51], [0, 4.06, 0], [0.27, 0, 3.52]]}, {"site": "Ta1", "mean": 8.24, "tensor": [[7.56, -1.35, -0.89], [1.41, 9.25, -0.06], [1.5, 0.05, 7.91]]}, {"site": "Ta2", "mean": 6.75, "tensor": [[6.47, 0.2, 0.42], [-1.04, 7.32, -0.38], [-0.47, -0.12, 6.46]]}, {"site": "O1", "mean": -3.28, "tensor": [[-1.41, 0, 0.19], [0, -7.0, 0], [-0.16, 0, -1.41]]}, {"site": "O2", "mean": -2.93, "tensor": [[-1.77, 0, -0.48], [0, -5.34, 0], [-0.44, 0, -1.67]]}, {"site": "O3", "mean": -2.88, "tensor": [[-1.96, 0, 0.26], [0, -5.35, 0], [0.43, 0, -1.33]]}, {"site": "O4", "mean": -2.94, "tensor": [[-3.73, 0.28, 1.69], [0.43, -1.74, 0.34], [1.52, 0.35, -3.35]]}, {"site": "O5", "mean": -2.72, "tensor": [[-2.87, 0.25, 0.36], [0.22, -2.13, -0.32], [0.69, -0.24, -3.15]]}, {"site": "O6", "mean": -2.77, "tensor": [[-3.58, -0.11, -2.28], [0.01, -1.26, 0.11], [-2.54, 0.06, -3.47]]}], "infrared_active_frequencies_cm-1": [-55, 65, 88, 115, 117, 133, 141, 153, 164, 172, 181, 199, 199, 220, 239, 241, 265, 312, 320, 324, 333, 335, 340, 346, 385, 386, 397, 434, 459, 461, 476, 486, 555, 581, 586, 627, 678, 823, 877], "permittivity_that_each_adds": null, "other_optical_frequencies_cm-1": [74, 92, 126, 138, 149, 163, 175, 197, 204, 215, 249, 256, 281, 287, 308, 341, 352, 356, 368, 371, 394, 415, 419, 447, 457, 475, 488, 544, 596, 611, 645, 658, 697, 872, 940, 961], "highest_polar_longitudinal_frequency_cm-1": 941}, "structure": {"cell": {"a": 5.404, "b": 7.546, "c": 8.217, "beta": 92.43}, "sites": [["Nd", "2e", 0.0333, 0.25, 0.4341], ["Ta", "2a", 0, 0, 0], ["Ta", "4f", 0.4739, 0.0073, 0.6992], ["O", "2e", 0.0866, 0.25, 0.9842], ["O", "2e", 0.3523, 0.25, 0.6608], ["O", "2e", 0.441, 0.25, 0.3116], ["O", "4f", 0.1544, 0.5558, 0.7869], ["O", "4f", 0.2662, 0.5377, 0.467], ["O", "4f", 0.3179, 0.5495, 0.1217]], "relaxed_in": "r²SCAN", "starting_structure": "a measured one from the Crystallography Open Database"}, "ground_state": {"method": "r²SCAN", "program": "our DFT code", "energy_above_hull_meV_per_atom": 0, "magnetic_order_without_4f_moments": "none"}, "notes_on_the_results": {"notes": ["The static permittivity is too unsure to count as a result. A vibration at Γ is imaginary, at 55i cm⁻¹, so in r²SCAN the crystal would distort, unless zero-point motion or heat holds it. The ions' response holds only at a minimum. Moving the atoms along the vibration at 55i cm⁻¹ would lower the space group to P2_1. From the electrons and the real vibrations alone, the static permittivity would be 66.8 along b, and from 27.3 to 34.4 in the plane of a and c, with a mean of 42.8. That leaves out a polar vibration that came out imaginary or at zero, so a real crystal's value may be far higher for a field along that vibration's dipole.", "The lowest optical vibration's kinetic energy is 90% Ta, and the highest one's 99% O.", "By site, the lowest vibration's kinetic energy is 79% Ta1 and 10% Ta2.", "The structure's symmetry forbids piezoelectricity.", "The remaining notes are on the crystal's structure and ground state.", "Learned potentials relaxed some other structures of this formula and put them higher, and DFT didn't calculate them, so one may still be lower."]}, "run_times": {"this_property": ["Our DFT code, r²SCAN DFPT Γ-point phonons, permittivity and Born charges with their ground state (26 atoms, 24 k-points, 96-point k-mesh for the field's response in a reduced basis): 14 min on 16 vCPUs (AMD EPYC)."]}}